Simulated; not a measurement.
{"formula": "CsGeBr3", "space_group": "R3m", "property": "relaxed structure and ground state", "method": {"name": "r²SCAN", "program": "VASP 6.6.1", "in_general": "The crystal is relaxed with density functional theory in VASP, a plane-wave PAW code, using r²SCAN, a meta-GGA functional, with spin. DFT starts from a learned potential's guess (PET-MAD or PET-OMat) where that lies near the starting structure, and from the starting structure too where the guess goes far. A few collinear magnetic orders are tried wherever a moment survives, and the relaxation keeps the starting symmetry unless such an order lowers it. All this is at 0 K, for perfectly ordered crystals, without zero-point energy, spin–orbit coupling, a Hubbard U or long-range dispersion forces. VASP gives the energies, forces and stresses, and our own optimiser moves the atoms and the cell, with the stress corrected for the finite cutoff."}, "structure": {"cell": {"a": 7.941, "c": 10.085}, "sites": [["Cs", "3a", 0, 0, 0], ["Ge", "3a", 0, 0, 0.4755], ["Br", "9b", 0.1583, 0.8417, 0.3459]], "relaxed_in": "r²SCAN", "starting_structure": "a calculated one from the Materials Project", "before_relaxation": {"space_group": "R3m", "cell": {"a": 7.939, "c": 10.005}, "sites": [["Cs", "3a", 0, 0, 0], ["Ge", "3a", 0, 0, 0.4758], ["Br", "9b", 0.1589, 0.8411, 0.3452]]}}, "values": {"volume_Å3_per_atom": 36.72, "density_g_per_cm3": 4.03, "formation_energy_eV_per_atom": -1.243, "cohesive_energy_eV_per_atom": 2.95, "band_gap_eV": 1.56, "least_direct_gap_eV": 1.56, "magnetic_order": "none"}, "notes_on_the_results": {"notes": ["Relaxed CsGeBr₃: space group R3m, 5 atoms in the primitive cell, 36.72 Å³ per atom, 4.03 g/cm³", "Neighbours: Cs has 12 Br (6 at 3.97, 3 at 4.03 and 3 at 4.11 Å) [CsBr₁₂ cuboctahedron]. Ge has 6 Br (3 at 2.54 and 3 at 3.17 Å) [GeBr₃ trigonal pyramid]. Br has 2 Ge at 2.54 and 3.17 Å (171° apart) and 4 Cs (2 at 3.97, 1 at 4.03 and 1 at 4.11 Å).", "Formation energy: −1.243 eV per atom, from bcc Cs (space group Im-3m), Ge (space group Fd-3m) and solid Br₂ (space group Cmce).", "Magnetism: no moments survive from a start with parallel spins.", "Band gap (r²SCAN): 1.56 eV, direct, at the zone-boundary point k = (0, 0, 1.5). Here k is in the reciprocal axes of the conventional cell."]}, "run_times": {"this_calculation": ["VASP, r²SCAN single point (5 atoms, 32 k-points, spin-polarised, light settings): 49 s on 4 vCPUs (Intel Xeon).", "The learned potential PET-OMat, finite-difference Hessian to precondition DFT's relaxation, 2 runs (5 atoms): 10 to 14 s each on 4 vCPUs (AMD EPYC).", "VASP, r²SCAN relaxation, 2 runs (5 atoms): 1.9 min (108 k-points, 3 steps) and 2.0 min (32 k-points, 4 steps) on 4 vCPUs (Intel Xeon).", "VASP, r²SCAN single point with band energies (5 atoms, 54 k-points, bands at 68 k-points): 94 s on 4 vCPUs (Intel Xeon).", "Together these used 27 vCPU-minutes."]}}